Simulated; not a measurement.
{"formula": "Ta4AlC2", "space_group": "Cmcm", "property": "relaxed structure and formation energy", "method": {"name": "r²SCAN", "program": "dft", "known_error": "On alloys and other crystals with few anions or none in our tests, it missed measured formation enthalpies by 0.05 eV per atom and volumes by 1.5% on average. Its competing phases and elements may have used any of our builds. Put on one zero, their energies agreed within 0.13 meV per atom in nine of ten, but about one magnetic run in fifty ended in another state."}, "notes": ["A learned potential took the relaxation's first steps, and DFT finished it. No distortion of lower symmetry was looked for, except any that an order of spins or orbitals brings, so the crystal may be unstable against one.", "The values with spin–orbit coupling rest on a further run, with no atom moved. All the others leave it out.", "The hull is built from a list of measured and predicted phases of these elements, in the same method. Most of those were relaxed by a learned potential and then loosely by DFT, which in a few left the potential's cell as it was.", "In our tests the cohesive energies of 22 transition metals missed by 0.4 eV per atom on average, and a compound carries its elements' errors in proportion.", "The states at the Fermi level are averaged over about 0.1 eV.", "A label such as Ta1 counts that element's sites, in the structure's order.", "The formation energy is relative to bcc Ta, fcc Al and graphite.", "Our list of phases has no other structure of this formula, so none was compared."], "structure": {"cell": {"a": 3.259, "b": 10.555, "c": 11.223}, "sites": [["Ta", "4a", 0, 0, 0], ["Ta", "4c", 0, 0.4132, 0.25], ["Ta", "8f", 0, 0.2643, 0.608], ["Al", "4c", 0, 0.1055, 0.25], ["C", "8f", 0, 0.3636, 0.0608]], "relaxed_in": "r²SCAN", "before_relaxation": {"source": "a calculated one from the Alexandria database", "space_group": "Cmcm", "cell": {"a": 3.272, "b": 10.648, "c": 11.258}, "sites": [["Ta", "4a", 0, 0, 0], ["Ta", "4c", 0, 0.4143, 0.25], ["Ta", "8f", 0, 0.2635, 0.6078], ["Al", "4c", 0, 0.1059, 0.25], ["C", "8f", 0, 0.3639, 0.0609]]}}, "values": {"formation_energy_eV_per_atom": -0.528, "energy_above_hull_meV_per_atom": 113, "cohesive_energy_eV_per_atom": 7.76, "band_gap_eV": 0.0, "states_at_fermi_level_per_eV_per_atom": 0.35, "unenhanced_sommerfeld_coefficient_mJ_per_K2_per_mol_of_atoms": 0.82, "density_g_per_cm3": 13.33, "volume_Å3_per_atom": 13.79, "magnetic_order": "none", "formation_energy_with_spin_orbit_eV_per_atom": -0.534, "band_gap_with_spin_orbit_eV": 0.0, "states_at_fermi_level_with_spin_orbit_per_eV_per_atom": 0.34, "dimensions_of_bonding": 3, "is_polar": false, "nearest_neighbours_Å": {"Ta–C": 2.16, "Ta–Al": 2.6}, "neighbours": {"Ta1": "4 C at 2.28 Å, 2 Al at 3.02 Å and 12 Ta at 3.04 to 3.37 Å", "Ta2": "2 C at 2.19 Å (152° apart), 2 Al at 2.60 Å and 10 Ta (4 at 2.95, 2 at 3.26 and 4 at 3.37 Å) [1 more Al at 3.25 Å]", "Ta3": "3 C (1 at 2.16 and 2 at 2.18 Å), 2 Al at 2.66 Å and 10 Ta at 2.94 to 3.26 Å", "Al": "8 Ta (2 at 2.60, 4 at 2.66 and 2 at 3.02 Å)", "C": "6 Ta at 2.16 to 2.28 Å [CTa₆ octahedron, angles 85 to 98°]"}, "shortest_distances_of_other_pairs_Å": {"Al–Al": 3.26}, "lowest_mixture_of_other_formulas": [{"formula": "Ta2C", "space_group": "P-3m1", "share_of_atoms": 0.643, "formation_energy_eV_per_atom": -0.698, "structure_is_from": "the Materials Project"}, {"formula": "Ta3AlC2", "space_group": "P6_3/mmc", "share_of_atoms": 0.214, "formation_energy_eV_per_atom": -0.653, "structure_is_from": "the Materials Project"}, {"formula": "TaAl3", "space_group": "I4/mmm", "share_of_atoms": 0.143, "formation_energy_eV_per_atom": -0.369, "structure_is_from": "the Materials Project"}], "energy_above_that_mixture_meV_per_atom": 113}, "notes_on_the_results": {"notes": ["Through its 4 C, Ta1 shares edges with 4 Ta, and corners with 12 Ta (Ta–C–Ta 93 to 176°). Through its 2 C, Ta2 shares corners with 10 Ta (Ta–C–Ta 85 to 165°). Through its 3 C, Ta3 shares edges with 3 Ta, and corners with 9 Ta (Ta–C–Ta 85 to 176°). That count leaves out Al.", "No lower state came from starting with parallel spins."]}, "run_times": {"relaxation_and_ground_state": ["The learned potential PET-MAD, first guess at the structure, which DFT may not use (14 atoms): 12 s on 4 vCPUs (AMD EPYC).", "r²SCAN single point, 2 runs (14 atoms): 15 s (192 k-points, light settings) and 37 s (48 k-points, spin-polarised) on 4 vCPUs (AMD EPYC).", "r²SCAN single point, 3 runs (14 atoms): from 8 s to 10 s (both of those: 192 k-points, spin-polarised, light settings) on 16 vCPUs (AMD EPYC), summing to 27 s.", "r²SCAN relaxation (14 atoms, 192 k-points, 5 steps): 11 s on 16 vCPUs (AMD EPYC).", "r²SCAN single point with band energies (14 atoms, 240 k-points, bands at 223 k-points): 14 s on 16 vCPUs (AMD EPYC).", "r²SCAN single point with density of states (14 atoms, 96 k-points, 768-point k-mesh for the density of states): 13 s on 16 vCPUs (AMD EPYC).", "r²SCAN+SOC single point with density of states (14 atoms, 96 k-points, 768-point k-mesh for the density of states): 23 s on 16 vCPUs (AMD EPYC).", "Together these used 28 vCPU-minutes."]}}